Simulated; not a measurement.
{"formula": "Cr3CoP4", "space_group": "Pm", "property": "orbital make-up of the electronic states", "method": {"name": "r²SCAN, with Löwdin's projections of the states", "program": "our DFT code", "known_error": "In our tests on 61 crystals, our DFT code and VASP agreed within 0.05 eV on a centre and 1 point on a share nine times in ten, but another choice of orbitals often changes a share by 10 to 60% of itself, and typically moves a centre by 0.1 eV, or by 0.3 for an early metal's d and 0.7 for a metal's p."}, "notes": ["Our DFT code projects the states on free atoms' orbitals, made orthogonal by Löwdin's method, and our own script averages over energy, so counts and shares are approximate.", "A shell's centre is the mean energy of the middle 80% of its filled states, over all its element's atoms, and its marks are the means around their 10% and 90% points. Its count includes its share of the bonds, so a formally empty shell has one too.", "Energies are from the Fermi level, and states are counted down to −12 eV, or −17 for Cr 3d and P 3p. A shell may have gaps between its marks, so its centre is a mean and needn't be a level. Weight in a distant band can pull a mark far out, and the centre too.", "Densities of states are of both spins, and are converged to about 5%, except beside narrow peaks and in dips. Those at the Fermi level are averaged over about 0.1 eV, so beside a steep edge they take in its tail.", "The rest of the states lies in shells that aren't named, such as most elements' outer s, or in no orbital, as between the atoms. Most metals' empty p shells aren't projected on, so their neighbours' counts and shares take in part of that weight.", "The remaining notes are on the crystal's structure and ground state.", "r²SCAN puts the magnetic metals Cr, Fe and Co too low in energy beside many of their compounds, so one that has been made can seem unstable, most of all where that element is among its competing phases.", "r²SCAN can give a metal moments that are too large, or that the real one lacks, and can choose the wrong order."], "caution": "The crystal's structure or ground state is in some doubt; see the notes after the results.", "values": {"filled_shells": {"Cr 3d": {"electrons_per_atom": 5.1, "centre_eV": -2.67, "lower_mark_eV": -6.2, "upper_mark_eV": -0.9}, "Co 3d": {"electrons_per_atom": 7.9, "centre_eV": -2.48, "lower_mark_eV": -4.8, "upper_mark_eV": -1.0}, "P 3p": {"electrons_per_atom": 3.7, "centre_eV": -4.42, "lower_mark_eV": -7.2, "upper_mark_eV": -1.8}}, "states_at_the_fermi_level_per_eV_per_atom": 0.43, "mean_states_per_eV_per_atom_in_ranges_from_the_fermi_level": {"−1.5 to 0 eV": 0.63, "−0.3 to 0 eV": 0.29, "0 to 0.3 eV": 0.53, "0 to 1.5 eV": 0.61}, "shares_at_the_fermi_level_percent": {"Cr 3d": 58, "P 3p": 18, "Co 3d": 16, "the rest": 8}, "states_at_the_fermi_level_per_eV_per_atom_of_its_element": {"Cr 3d": 0.66, "Co 3d": 0.53, "P 3p": 0.16}}, "structure": {"cell": {"a": 5.224, "b": 3.419, "c": 5.882, "beta": 90.32}, "sites": [["Cr", "1a", 0, 0, 0], ["Cr", "1a", 0.4988, 0, 0.9168], ["Cr", "1b", 0.0169, 0.5, 0.4073], ["Co", "1b", 0.5148, 0.5, 0.4956], ["P", "1a", 0.3215, 0, 0.2916], ["P", "1a", 0.7976, 0, 0.6227], ["P", "1b", 0.2005, 0.5, 0.7791], ["P", "1b", 0.6999, 0.5, 0.1328]], "relaxed_in": "r²SCAN", "starting_structure": "a calculated one from the Open Quantum Materials Database"}, "ground_state": {"method": "r²SCAN", "program": "our DFT code", "energy_above_hull_meV_per_atom": 54, "magnetic_order": "ferrimagnetic", "kind_of_order_is_decided_in_this_method": false}, "notes_on_the_results": {"notes": ["Within 1.5 eV of the Fermi level the density of states, per eV and atom and averaged over about 0.1 eV, is highest (1.16) at −1.35 eV. Within 1.5 eV of the Fermi level it is lowest (0.23) at −0.30 eV.", "The remaining notes are on the crystal's structure and ground state.", "The magnetic order is undecided, since the lowest states are too close to rank with confidence."]}, "run_times": {"this_property": ["Our DFT code, r²SCAN single point with density of states (8 atoms, 420 k-points, 2,717-point k-mesh for the density of states, spin-polarised): 99 s on 16 vCPUs (AMD EPYC)."]}}